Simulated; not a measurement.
{"formula": "NaYTeSe", "space_group": "R3m", "property": "relaxed structure and formation energy", "method": {"name": "r²SCAN+rVV10", "program": "dft"}, "notes": ["A learned potential took the relaxation's first steps, and DFT finished it. No distortion of lower symmetry was looked for, except any that an order of spins or orbitals brings, so the crystal may be unstable against one.", "The values with spin–orbit coupling rest on a further run, with no atom moved. All the others leave it out.", "The hull is built from a list of measured and predicted phases of these elements, in the same method. Most of those were relaxed by a learned potential and then loosely by DFT, which in a few left the potential's cell as it was.", "In our tests the cohesive energies of 22 transition metals missed by 0.4 eV per atom on average, and a compound carries its elements' errors in proportion.", "Our list of phases has no other structure of this formula, so none was compared.", "The gap in r²SCAN+rVV10 is typically 20 to 30% too narrow, by our tests.", "With spin–orbit coupling a gap in r²SCAN+rVV10 is usually too narrow, so it needn't be nearer the real one than the gap without."], "values": {"formation_energy_eV_per_atom": -1.77, "energy_above_hull_meV_per_atom": 16, "cohesive_energy_eV_per_atom": 4.44, "band_gap_eV": 1.59, "gap_is_direct": false, "least_direct_gap_eV": 2.58, "density_g_per_cm3": 4.71, "volume_Å3_per_atom": 28.04, "magnetic_order": "none", "formation_energy_with_spin_orbit_eV_per_atom": -1.765, "band_gap_with_spin_orbit_eV": 1.34, "least_direct_gap_with_spin_orbit_eV": 2.41, "dimensions_of_bonding": 3, "is_polar": true, "nearest_neighbours_Å": {"Y–Se": 2.89, "Na–Se": 3.05, "Y–Te": 3.06}, "neighbours": {"Na": "3 Se at 3.05 Å and 3 Te at 3.17 Å [NaSe₃Te₃ octahedron, angles 84 to 94°]", "Y": "3 Se at 2.89 Å and 3 Te at 3.06 Å [YSe₃Te₃ octahedron, angles 88 to 95°]", "Te": "3 Y at 3.06 Å and 3 Na at 3.17 Å", "Se": "3 Y at 2.89 Å and 3 Na at 3.05 Å"}, "lowest_mixture_of_other_formulas": [{"formula": "NaYSe2", "space_group": "R-3m", "share_of_atoms": 0.5, "formation_energy_eV_per_atom": -1.995, "structure_is_from": "the Materials Project"}, {"formula": "NaYTe2", "space_group": "R-3m", "share_of_atoms": 0.5, "formation_energy_eV_per_atom": -1.577, "structure_is_by_analogy": true}], "energy_above_that_mixture_meV_per_atom": 16}, "structure": {"cell": {"a": 4.251, "c": 21.505}, "sites": [["Na", "3a", 0, 0, 0], ["Y", "3a", 0, 0, 0.4884], ["Te", "3a", 0, 0, 0.2401], ["Se", "3a", 0, 0, 0.7508]], "relaxed_in": "r²SCAN+rVV10", "before_relaxation": {"source": "a calculated one from the Alexandria database", "space_group": "R3m", "cell": {"a": 4.282, "c": 21.932}, "sites": [["Na", "3a", 0, 0, 0], ["Y", "3a", 0, 0, 0.4884], ["Te", "3a", 0, 0, 0.239], ["Se", "3a", 0, 0, 0.7519]]}}, "notes_on_the_results": {"notes": ["Through its 3 Te and 3 Se, Na shares edges with 6 Na and 6 Y, and corners with 6 Y. Through its 3 Te and 3 Se, Y shares edges with 6 Na and 6 Y, and corners with 6 Na.", "The formation energy is relative to bcc Na, hcp Y (ferromagnetic in r²SCAN+rVV10, unlike the real metal; the moments lower that metal by about 40 meV per Y atom), trigonal Te and trigonal Se.", "No moments survive from a start with parallel spins.", "The band gap is indirect, from Γ to the zone-boundary point k = (0, 0.5, 1). The least direct gap lies at the zone-boundary point k = (0, 0.5, 1). Here k is in the reciprocal axes of the conventional cell."], "on_the_method": {"known_error": "On compounds with a large volume per atom in our tests, it missed measured formation enthalpies by 0.06 eV per atom and volumes by 1.7% on average. Its competing phases and elements may have used any of our builds. Put on one zero, their energies agreed within 0.13 meV per atom in nine of ten, but about one magnetic run in fifty ended in another state."}}, "run_times": {"relaxation_and_ground_state": ["The learned potential PET-MAD, first guess at the structure, which DFT may not use (4 atoms): 16 s on 4 vCPUs (AMD EPYC).", "r²SCAN+rVV10 single point, 3 runs (4 atoms): from 5 s (64 k-points) to 10 s (108 k-points, spin-polarised) on 4 vCPUs (Intel Xeon), summing to 24 s.", "r²SCAN+rVV10 relaxation (4 atoms, 108 k-points, 5 steps): 10 s on 4 vCPUs (Intel Xeon).", "r²SCAN+rVV10 single point with band energies, 2 runs (4 atoms, 108 k-points): 6 s (bands at 8 k-points) and 11 s (bands at 68 k-points) on 4 vCPUs (Intel Xeon).", "r²SCAN+rVV10+SOC single point with band energies (4 atoms, 64 k-points, bands at 10 k-points): 11 s on 4 vCPUs (Intel Xeon).", "r²SCAN+rVV10+SOC single point with band energies (4 atoms, 64 k-points, with a search for the band edges over many further k-points): 6 s on 16 vCPUs (Intel Xeon).", "Together these used 6.8 vCPU-minutes."]}}